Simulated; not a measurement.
{"formula": "VCoRh2", "space_group": "P4/mmm", "property": "orbital make-up of the electronic states", "method": {"name": "r²SCAN, with Löwdin's projections of the states", "program": "our DFT code", "known_error": "In our tests on 61 crystals, our DFT code and VASP agreed within 0.05 eV on a centre and 1 point on a share nine times in ten, but another choice of orbitals often changes a share by 10 to 60% of itself, and typically moves a centre by 0.1 eV, or by 0.3 for an early metal's d and 0.7 for a metal's p."}, "notes": ["Our DFT code projects the states on free atoms' orbitals, made orthogonal by Löwdin's method, and our own script averages over energy, so counts and shares are approximate.", "A shell's centre is the mean energy of the middle 80% of its filled states, over all its element's atoms, and its marks are the means around their 10% and 90% points. Its count includes its share of the bonds, so a formally empty shell has one too.", "Energies are from the Fermi level, and states are counted down to −12 eV, or −17 for V 3d. A shell may have gaps between its marks, so its centre is a mean and needn't be a level. Weight in a distant band can pull a mark far out, and the centre too.", "Densities of states are of both spins, and are converged to about 5%, except beside narrow peaks and in dips. Those at the Fermi level are averaged over about 0.1 eV, so beside a steep edge they take in its tail.", "The rest of the states lies in shells that aren't named, such as most elements' outer s, or in no orbital, as between the atoms. Most metals' empty p shells aren't projected on, so their neighbours' counts and shares take in part of that weight.", "The remaining notes are on the crystal's structure and ground state.", "r²SCAN puts the magnetic metals Cr, Fe and Co too low in energy beside many of their compounds, so one that has been made can seem unstable, most of all where that element is among its competing phases.", "r²SCAN can give a metal moments that are too large, or that the real one lacks, and can choose the wrong order."], "structure": {"cell": {"a": 3.803, "c": 3.577}, "sites": [["V", "1a", 0, 0, 0], ["Co", "1c", 0.5, 0.5, 0], ["Rh", "2e", 0, 0.5, 0.5]], "relaxed_in": "r²SCAN", "starting_structure": "a calculated one from the Alexandria database"}, "values": {"filled_shells": {"V 3d": {"electrons_per_atom": 3.8, "centre_eV": -2.52, "lower_mark_eV": -5.0, "upper_mark_eV": -0.5}, "Co 3d": {"electrons_per_atom": 7.6, "centre_eV": -2.88, "lower_mark_eV": -4.9, "upper_mark_eV": -0.8}, "Rh 4d": {"electrons_per_atom": 8.3, "centre_eV": -3.21, "lower_mark_eV": -5.2, "upper_mark_eV": -1.0}}, "states_at_the_fermi_level_per_eV_per_atom": 0.61, "mean_states_per_eV_per_atom_in_ranges_from_the_fermi_level": {"−1.5 to 0 eV": 1.05, "−0.3 to 0 eV": 0.6, "0 to 0.3 eV": 0.7, "0 to 1.5 eV": 1.3}, "shares_at_the_fermi_level_percent": {"Co 3d": 38, "Rh 4d": 28, "V 3d": 26, "the rest": 8}, "states_at_the_fermi_level_per_eV_per_atom_of_its_element": {"V 3d": 0.64, "Co 3d": 0.93, "Rh 4d": 0.34}}, "ground_state": {"method": "r²SCAN", "program": "our DFT code", "energy_above_hull_meV_per_atom": 27, "magnetic_order": "ferrimagnetic"}, "notes_on_the_results": {"notes": ["Within 1.5 eV of the Fermi level the density of states, per eV and atom and averaged over about 0.1 eV, is highest (1.95) at +1.15 eV. Within 1.5 eV of the Fermi level it is lowest (0.58) at −0.10 eV."]}, "run_times": {"this_property": ["Our DFT code, r²SCAN single point with density of states (4 atoms, 810 k-points, 5,202-point k-mesh for the density of states, spin-polarised): 67 s on 4 vCPUs (AMD EPYC)."]}}